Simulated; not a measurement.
{"material": "amorphous SiO₂/largely crystalline HfO₂ with an oxide layer of 75% Al and 25% La", "family": "dipole layers between amorphous silica and largely crystalline hafnia", "design": {"dopant": "Al", "codopant": "La", "share": 25}, "added_cations_1e14_per_cm2": {"Al": 5.44, "La": 1.81}, "method": "Learned potentials made this structure. NEP89 quenched the two films, and PET-MAD relaxed them, and then, with every mass set to 25 u, melted the middle of the stack at 5000 K, held it at 3200 K for 4.5 ps, cooled it to 1400 K in 9 ps and then to 100 K, and relaxed it. r²SCAN at 500 eV (PAW, Γ point, dipole correction) then relaxed it for up to 12 steps, towards 0.12 eV/Å. Atoms tagged 0 stayed where the potentials put them, and those tagged 2 moved as one body. The undoped stacks' and crystalline oxides' values were calculated beforehand in the DFT code, with the same PAW files. A threshold shift is the vacuum step of a blank, which is the same stack with a layer of HfO₂, less this stack's.", "check_against_measurements": "This method missed its check: for six elements, differences between mean shifts were 0.32 V off, where 0.25 was allowed and predicting no change gives 0.44. That supports a large change's direction, and not its size. The other quantities are unchecked. Measured with Al alone, in other stacks: +40 mV for each 10¹⁴/cm² (Suarez-Segovia et al., IEEE Electron Device Letters), and +0.12 V for 0.56 nm of its oxide (Zheng et al., IEEE Transactions on Electron Devices, 2022).", "limits": "There is no silicon channel, gate metal or fixed charge, and the layer was put at the interface by hand. The potentials have no explicit long-range electrostatics. PET-MAD's energies favour large dipoles more than r²SCAN's do, so it probably exaggerates differences between layers. The slab's free faces can set its gap. The melt's height is fixed by an assumed volume for each oxide, which the added thickness mostly repeats.", "note": "This is one small glass. Its step scatters from glass to glass by 0.6 to 1.2 V, depending on the layer, so only the mean of many is a prediction. A state's shares are as the DFT code divides it among the atoms, and another division would give other shares.", "zero_of_the_shifts": "The blank only adds HfO₂ to HfO₂, which should shift nothing, yet its vacuum step lies 0.26 ± 0.05 V from that of the stack with no layer, for an unknown cause. So the zero of these shifts is unsure by about that much, and those from the blank were mostly more negative than the measured ones. This layer's mean shift is negative from the blank and positive from the stack with no layer, so the calculation doesn't show which way it moves a threshold.", "threshold_shift_of_all_cells_V": {"mean": -0.22, "standard_error": 0.081, "cells": 126, "mean_from_the_stack_with_no_layer": 0.052}, "r2SCAN": {"vacuum_step_hafnia_less_silica_eV": -1.528, "slab_gap_eV": 4.285, "highest_filled_state_shares": {"O": 0.95, "Si": 0.02, "Hf": 0.01, "Al": 0.01, "La": 0.01}, "lowest_empty_state_shares": {"O": 0.4, "Si": 0.0, "Hf": 0.6, "Al": 0.0, "La": 0.0}, "threshold_shift_V": -0.152, "largest_force_left_eV_per_angstrom": 0.108, "dopants": {"Al": {"effective_coordination_number": 4.1, "oxygen_bond_angstrom": 1.786, "share_of_its_oxygens_on_Si": 0.44, "share_of_its_oxygens_on_Hf": 0.44}, "La": {"effective_coordination_number": 4.8, "oxygen_bond_angstrom": 2.426, "share_of_its_oxygens_on_Si": 0.7, "share_of_its_oxygens_on_Hf": 0.4}}, "Si_O_Si_bridges": 42, "oxygens_on_one_Si": 12, "O_O_bonds": 0}, "structure_from_the_learned_potentials": {"cell_angstrom": [10.5, 10.5, 29.0], "elements": "O O Si O O Si O Si Si O O O Si O O O O O O O O O O Si O O O O O Si Si O Si Si O O O O Si O O O O Si Si O Si Si Si O O Si Si O Si O O O Si O O O Si O Si O O Si O O O Si O O Hf O O O Hf O Hf O O O O O O Hf O O Hf O O O O O Hf O Hf O Hf O Hf O Hf Hf O Hf Hf Hf O Hf O O Hf O O Hf O Hf O Hf O O O O O O O O Hf Hf O Hf O O O O Hf O Hf O O O O O Al O Al O La O Al O Al O Al La O O O O O Al", "tags": "10111001000001111011110001100110010111100010001010000010110100100001101012122121121112211211112112221122221222212121212211221221111211122221121211111111111111111111", "positions_angstrom": [[7.189, 7.269, 11.766], [4.267, 9.809, 8.926], [1.868, 0.214, 12.326], [9.844, 3.417, 13.518], [0.529, 9.748, 12.219], [1.011, 0.326, 6.878], [6.202, 9.382, 7.005], [9.431, 9.643, 12.539], [4.406, 6.244, 7.347], [1.91, 1.123, 5.777], [3.037, 5.492, 7.738], [6.726, 3.792, 5.318], [10.164, 8.204, 6.766], [1.042, 6.535, 10.196], [8.94, 4.513, 16.041], [1.984, 7.34, 12.612], [9.16, 3.918, 11.046], [7.624, 4.59, 7.736], [2.58, 8.516, 10.22], [8.89, 0.415, 13.3], [3.206, 10.096, 12.97], [2.292, 0.502, 10.714], [8.337, 10.475, 7.996], [10.288, 6.881, 9.307], [7.386, 8.302, 9.044], [2.079, 3.941, 9.526], [8.573, 9.469, 11.12], [5.408, 3.419, 7.599], [9.9, 5.67, 8.301], [3.042, 7.148, 13.854], [8.292, 6.892, 13.044], [10.489, 1.35, 7.584], [3.357, 1.663, 6.304], [2.535, 4.361, 11.029], [8.288, 2.269, 6.664], [1.164, 4.434, 11.908], [3.794, 3.674, 11.747], [1.405, 1.415, 13.332], [7.97, 8.089, 10.538], [9.252, 4.658, 5.814], [2.946, 2.609, 7.585], [0.332, 9.541, 6.153], [3.298, 5.927, 10.958], [2.288, 4.052, 7.913], [7.985, 3.82, 6.345], [8.599, 2.178, 9.3], [7.954, 2.945, 10.598], [4.647, 9.438, 7.384], [2.722, 9.974, 9.508], [0.233, 6.815, 6.131], [1.908, 10.267, 8.103], [6.268, 4.406, 8.589], [8.918, 1.454, 7.902], [4.84, 5.424, 5.981], [1.292, 1.65, 14.977], [10.433, 8.205, 8.38], [2.403, 7.859, 15.135], [6.656, 3.904, 10.074], [7.622, 9.087, 7.659], [9.119, 7.003, 10.354], [4.16, 0.255, 6.531], [5.475, 5.844, 8.556], [10.081, 4.398, 12.303], [4.175, 7.852, 7.137], [10.364, 5.351, 6.769], [8.543, 8.26, 6.606], [1.026, 4.237, 6.912], [2.239, 7.188, 11.032], [7.25, 6.216, 14.099], [4.233, 2.712, 5.387], [7.288, 2.139, 11.822], [5.255, 3.833, 6.003], [3.033, 2.763, 18.227], [6.73, 0.801, 23.622], [1.522, 2.305, 19.5], [6.733, 4.3, 23.632], [1.479, 0.799, 23.623], [0.774, 4.279, 19.851], [2.774, 9.541, 23.254], [0.194, 6.025, 17.98], [6.717, 6.079, 19.5], [9.5, 2.549, 21.863], [5.71, 2.768, 18.158], [7.632, 10.47, 16.499], [1.919, 0.346, 15.709], [9.171, 7.801, 23.675], [6.778, 6.047, 21.67], [7.084, 2.6, 19.575], [5.807, 4.392, 20.064], [6.775, 9.551, 21.665], [4.16, 7.79, 18.395], [10.303, 9.567, 17.926], [2.806, 7.896, 19.893], [5.516, 7.755, 20.021], [6.779, 2.557, 21.668], [3.059, 6.021, 18.152], [9.586, 4.194, 18.131], [1.527, 6.045, 21.67], [2.777, 2.545, 23.256], [6.731, 7.802, 23.624], [6.774, 9.642, 19.546], [7.972, 8.041, 19.298], [8.026, 9.547, 23.249], [4.247, 9.543, 21.863], [0.113, 0.799, 22.149], [8.027, 2.547, 23.253], [4.536, 9.424, 15.471], [8.027, 6.048, 23.256], [2.775, 6.043, 23.258], [0.112, 7.798, 22.15], [3.92, 7.795, 23.68], [4.412, 1.218, 18.293], [3.925, 4.293, 23.682], [0.065, 2.379, 18.113], [5.361, 7.795, 22.153], [0.269, 7.778, 19.918], [4.249, 6.045, 21.87], [9.429, 7.675, 17.973], [1.478, 7.795, 23.626], [0.116, 4.298, 22.153], [2.818, 0.579, 19.439], [1.479, 9.522, 19.433], [9.171, 0.795, 23.674], [9.498, 9.549, 21.857], [8.428, 7.566, 16.322], [3.919, 0.79, 23.676], [1.529, 2.555, 21.669], [8.072, 2.619, 17.476], [2.018, 3.015, 15.424], [5.3, 9.668, 18.146], [7.345, 5.877, 16.158], [5.366, 4.297, 22.157], [8.136, 5.747, 18.111], [9.198, 0.78, 17.389], [2.668, 9.022, 17.65], [4.251, 2.548, 21.869], [1.525, 9.546, 21.666], [9.174, 4.296, 23.676], [5.36, 0.795, 22.151], [5.585, 0.934, 20.023], [1.576, 6.194, 19.512], [1.482, 4.298, 23.631], [0.383, 0.69, 20.08], [9.499, 6.048, 21.866], [4.498, 7.752, 13.268], [9.483, 5.855, 12.724], [7.386, 1.252, 13.346], [9.04, 8.284, 13.373], [6.023, 10.417, 15.748], [8.06, 0.669, 19.204], [5.17, 5.294, 12.528], [3.518, 5.615, 14.166], [6.518, 2.706, 16.418], [6.129, 0.023, 13.867], [4.655, 9.487, 13.656], [10.174, 1.698, 15.579], [2.765, 9.367, 15.92], [3.499, 4.363, 16.402], [5.929, 4.328, 15.935], [8.509, 3.964, 19.779], [5.746, 6.553, 17.691], [7.463, 2.351, 14.795], [5.23, 1.393, 16.292], [9.114, 3.055, 15.001]]}, "structure_after_r2SCAN": {"cell_angstrom": [10.5, 10.5, 29.0], "elements": "O O Si O O Si O Si Si O O O Si O O O O O O O O O O Si O O O O O Si Si O Si Si O O O O Si O O O O Si Si O Si Si Si O O Si Si O Si O O O Si O O O Si O Si O O Si O O O Si O O Hf O O O Hf O Hf O O O O O O Hf O O Hf O O O O O Hf O Hf O Hf O Hf O Hf Hf O Hf Hf Hf O Hf O O Hf O O Hf O Hf O Hf O O O O O O O O Hf Hf O Hf O O O O Hf O Hf O O O O O Al O Al O La O Al O Al O Al La O O O O O Al", "tags": "10111001000001111011110001100110010111100010001010000010110100100001101012122121121112211211112112221122221222212121212211221221111211122221121211111111111111111111", "positions_angstrom": [[7.203, 7.333, 11.706], [4.267, 9.809, 8.926], [1.906, 0.23, 12.247], [9.869, 3.379, 13.37], [0.585, 9.747, 12.144], [1.011, 0.326, 6.878], [6.202, 9.382, 7.005], [9.493, 9.662, 12.464], [4.406, 6.244, 7.347], [1.91, 1.123, 5.777], [3.037, 5.492, 7.738], [6.726, 3.792, 5.318], [10.164, 8.204, 6.766], [1.088, 6.495, 10.094], [8.975, 4.546, 15.825], [1.957, 7.314, 12.5], [9.149, 3.991, 10.965], [7.624, 4.59, 7.736], [2.584, 8.511, 10.17], [8.965, 0.424, 13.241], [3.231, 10.107, 12.917], [2.333, 0.526, 10.659], [8.337, 10.475, 7.996], [10.288, 6.881, 9.307], [7.386, 8.302, 9.044], [2.085, 3.908, 9.515], [8.618, 9.534, 11.054], [5.408, 3.419, 7.599], [9.9, 5.67, 8.301], [3.049, 7.166, 13.703], [8.323, 6.925, 12.946], [10.489, 1.35, 7.584], [3.357, 1.663, 6.304], [2.558, 4.354, 11.0], [8.288, 2.269, 6.664], [1.183, 4.476, 11.858], [3.811, 3.661, 11.711], [1.43, 1.465, 13.185], [8.004, 8.146, 10.512], [9.252, 4.658, 5.814], [2.946, 2.609, 7.585], [0.332, 9.541, 6.153], [3.331, 5.906, 10.877], [2.288, 4.052, 7.913], [7.985, 3.82, 6.345], [8.599, 2.178, 9.3], [7.968, 2.969, 10.571], [4.647, 9.438, 7.384], [2.73, 9.971, 9.483], [0.233, 6.815, 6.131], [1.908, 10.267, 8.103], [6.268, 4.406, 8.589], [8.918, 1.454, 7.902], [4.84, 5.424, 5.981], [1.306, 1.716, 14.816], [10.433, 8.205, 8.38], [2.399, 7.9, 14.962], [6.649, 3.917, 10.075], [7.622, 9.087, 7.659], [9.171, 7.065, 10.388], [4.16, 0.255, 6.531], [5.475, 5.844, 8.556], [10.1, 4.424, 12.218], [4.175, 7.852, 7.137], [10.364, 5.351, 6.769], [8.543, 8.26, 6.606], [1.026, 4.237, 6.912], [2.266, 7.157, 10.937], [7.229, 6.246, 13.937], [4.233, 2.712, 5.387], [7.319, 2.122, 11.762], [5.255, 3.833, 6.003], [3.075, 2.836, 17.969], [6.788, 0.874, 23.296], [1.564, 2.372, 19.203], [6.791, 4.374, 23.306], [1.536, 0.872, 23.297], [0.806, 4.359, 19.544], [2.832, 9.614, 22.928], [0.26, 6.098, 17.663], [6.77, 6.158, 19.211], [9.558, 2.622, 21.537], [5.708, 2.847, 17.846], [7.671, 10.441, 16.408], [1.985, 0.442, 15.553], [9.229, 7.874, 23.349], [6.836, 6.12, 21.345], [7.11, 2.687, 19.253], [5.838, 4.477, 19.74], [6.832, 9.624, 21.339], [4.207, 7.854, 18.09], [10.365, 9.611, 17.624], [2.873, 7.952, 19.598], [5.569, 7.843, 19.694], [6.837, 2.63, 21.343], [3.12, 6.095, 17.852], [9.646, 4.274, 17.88], [1.584, 6.118, 21.345], [2.834, 2.618, 22.93], [6.788, 7.875, 23.298], [6.854, 9.731, 19.21], [8.028, 8.13, 18.985], [8.084, 9.62, 22.923], [4.304, 9.616, 21.537], [0.17, 0.872, 21.823], [8.085, 2.62, 22.927], [4.562, 9.374, 15.304], [8.085, 6.121, 22.93], [2.833, 6.116, 22.932], [0.17, 7.871, 21.824], [3.978, 7.868, 23.355], [4.431, 1.277, 18.005], [3.982, 4.366, 23.357], [0.1, 2.462, 17.843], [5.419, 7.868, 21.827], [0.325, 7.842, 19.61], [4.307, 6.118, 21.544], [9.475, 7.729, 17.651], [1.536, 7.868, 23.3], [0.173, 4.371, 21.827], [2.854, 0.646, 19.154], [1.526, 9.584, 19.128], [9.229, 0.868, 23.348], [9.556, 9.622, 21.531], [8.468, 7.584, 16.02], [3.977, 0.863, 23.35], [1.587, 2.628, 21.343], [8.086, 2.664, 17.234], [1.98, 3.104, 15.243], [5.382, 9.738, 17.782], [7.354, 5.898, 15.954], [5.424, 4.37, 21.831], [8.215, 5.835, 17.868], [9.259, 0.828, 17.199], [2.711, 9.104, 17.403], [4.309, 2.621, 21.543], [1.583, 9.619, 21.341], [9.232, 4.369, 23.35], [5.418, 0.868, 21.825], [5.622, 0.996, 19.694], [1.63, 6.269, 19.195], [1.54, 4.371, 23.305], [0.419, 0.749, 19.75], [9.557, 6.121, 21.541], [4.492, 7.756, 13.084], [9.497, 5.859, 12.688], [7.429, 1.192, 13.249], [9.097, 8.298, 13.276], [6.043, 10.338, 15.685], [8.137, 0.767, 19.015], [5.231, 5.281, 12.446], [3.532, 5.646, 14.031], [6.527, 2.718, 16.155], [6.202, -0.049, 13.758], [4.718, 9.469, 13.506], [10.198, 1.705, 15.409], [2.783, 9.431, 15.676], [3.558, 4.402, 16.165], [5.967, 4.337, 15.615], [8.537, 4.041, 19.506], [5.811, 6.601, 17.38], [7.506, 2.33, 14.635], [5.26, 1.388, 16.031], [9.13, 3.057, 14.847]]}, "run_times": ["melt and quench of 2 cells with the learned potential PET-MAD, 64 runs (164 atoms): 3,128 to 5,920 s each on 4 vCPUs (AMD EPYC).", "r²SCAN relaxation, 128 runs (164 atoms): 128 to 1,549 s each on 16 vCPUs (AMD EPYC, Intel Xeon).", "HSE06 single point, 4 runs (164 atoms): 584 to 747 s each on 16 vCPUs (Intel Xeon)."]}